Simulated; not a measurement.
{"material": "amorphous Sn₆₀In₂₆Ga₁₄ oxide", "family": "amorphous oxide semiconductors", "design": {"base": "Sn", "second": "In", "second_percent": 26, "third": "Ga", "third_percent": 14, "fourth": null, "fourth_percent": 0}, "nominal_atomic_percent": {"Ga": 5.0, "In": 9.29, "O": 64.29, "Sn": 21.43}, "method": "One cell of this glass, which learned potentials quenched from the melt and DFT then relaxed. One cell's values scatter about the glass's. Springs kept the hot anions from pairing. So fast a quench leaves more disorder than a real glass has, and the composition may really crystallise or unmix. VASP then calculated the cells in r²SCAN+rVV10 at one k-point, without spin. A cell counts as relaxed if no force is over 0.15 eV/Å. A learned potential proposes how the ions follow a strain or a field, and directions in which it slides are pinned. That can leave one cell's modulus a fifth too high. The moduli are Voigt's averages, an upper bound. Neighbours are counted within 1.32 times the cation's usual distance to its three nearest anions, and their means are over the cations. The mean bond length averages each kind of bond's median. The formation energy is from the elements' crystals and molecules, whose runs had their own cutoff and k-meshes, with no correction. The electrons' responses are plain r²SCAN's. ε∞ is from our DFT code, by perturbation theory on a 3×3×3 mesh, with the cells as VASP had relaxed them. The ions' part of κ is VASP's, with Born charges from a finite field at one k-point. The spectrum is VASP's, of independent electrons on a 3×3×3 mesh, with the empty bands raised by HSE06's shift. Tauc's line is fitted where α is 30,000 to 200,000 per cm, and no gap is given where it ends well below the cells' lowest transitions. The index is at 633 nm, from our DFT code's ε∞, with that spectrum's dispersion.", "check_against_measurements": {"summary": "Against measurements on dense films and bulk glasses of oxides and oxynitrides, this method's mean error, and its root-mean-square error in a change, were: density 1% low and 5% (45 cases); Young's modulus 18% low and 21% (29 cases); index 1% high and 3% (34 cases); dielectric constant κ 3% low and 37% (76 cases); Tauc gap 13% low and 23% (31 cases, and 1 with no value). Over amorphous materials of all sorts, they were 1% high and 2% for 50 bond lengths, and 1% high and 13% for 53 coordination numbers. No formation energy or thermal conductivity was compared. Those cases had ε∞ from VASP's finite field at one k-point, so the index and κ with our DFT code's ε∞ haven't been compared with measurements.", "properties": {"density": {"bar": "met", "least_change_taken_as_resolved": "12%"}, "Young's modulus": {"bar": "missed, with an error in a change of 21% (23% among films), against a bar of 11% and 64% for predicting no change", "least_change_taken_as_resolved": "26%"}, "refractive index": {"bar": "missed, with an error in a change of 4.1% among films, against a bar of 3.5% and 19% for predicting no change", "least_change_taken_as_resolved": "7%"}, "dielectric constant κ": {"bar": "missed, with an error in a change of 37% (45% among films), against a bar of 15% and 90% for predicting no change", "least_change_taken_as_resolved": "57%"}, "mean bond length": {"bar": "missed, with an error in a change of 2.7% among films, against a bar of 2% and 22% for predicting no change", "least_change_taken_as_resolved": "4%"}, "mean coordination number": {"bar": "missed, with an error in a change of 13% (15% among films), against a bar of 10% and 69% for predicting no change", "least_change_taken_as_resolved": "17%"}}}, "atoms_in_the_cell": {"Ga": 5, "In": 9, "O": 63, "Sn": 21}, "density_g_per_cm3": 6.514, "youngs_modulus_gpa": 104.258, "mean_coordination": 5.6, "mean_bond_length_angstrom": 2.066, "formation_energy_ev_per_atom": -1.793, "static_dielectric_constant": 17.125, "refractive_index": 2.124, "bulk_modulus_gpa": 114.099, "shear_modulus_gpa": 38.68, "electronic_dielectric_constant": 4.27, "hse06_gap_between_levels_at_gamma_ev": 2.082, "failures": [], "structure_from_the_learned_potential": {"cubic_cell_side_angstrom": 10.779, "positions_angstrom": {"Ga": [[2.894, 5.91, 3.169], [1.715, 9.155, 9.461], [8.8, 0.029, 4.27], [0.948, 3.109, 5.608], [4.092, 0.056, 8.524]], "In": [[6.52, 5.066, 3.677], [0.907, 0.763, 3.237], [8.227, 7.763, 3.919], [5.633, 3.553, 7.608], [3.471, 8.689, 1.789], [10.579, 0.238, 6.885], [8.317, 3.015, 5.703], [4.725, 7.968, 5.19], [10.362, 6.318, 9.887]], "O": [[1.325, 1.605, 1.388], [0.206, 3.182, 9.38], [6.242, 7.149, 4.081], [6.667, 2.089, 6.609], [3.382, 9.059, 8.382], [4.629, 9.977, 4.804], [0.344, 9.426, 8.162], [6.504, 4.78, 5.911], [7.686, 9.944, 10.102], [5.954, 8.208, 9.675], [9.028, 7.552, 0.214], [9.554, 0.952, 2.826], [1.804, 4.17, 6.844], [3.371, 6.642, 1.513], [6.782, 1.188, 1.631], [0.271, 6.409, 7.916], [7.541, 3.179, 3.81], [10.722, 10.262, 0.188], [5.597, 9.235, 1.818], [8.872, 6.836, 5.82], [1.003, 1.878, 6.977], [1.079, 10.464, 5.02], [2.311, 0.77, 9.239], [3.483, 10.757, 2.376], [9.422, 1.245, 5.511], [8.721, 9.614, 7.067], [4.961, 4.406, 0.097], [6.088, 7.725, 6.997], [4.213, 2.219, 1.586], [8.788, 4.922, 10.122], [2.813, 9.674, 0.102], [1.049, 9.508, 2.405], [8.47, 9.034, 2.178], [3.656, 6.776, 6.607], [0.979, 5.28, 0.267], [2.95, 7.797, 3.828], [4.388, 4.813, 3.773], [1.894, 2.411, 4.182], [9.145, 2.147, 0.247], [6.527, 6.592, 1.15], [3.106, 6.394, 9.365], [4.901, 1.785, 4.171], [3.935, 1.317, 7.146], [3.846, 3.836, 8.36], [5.793, 10.384, 7.661], [0.066, 7.168, 2.898], [6.139, 5.608, 8.62], [1.523, 5.49, 4.467], [8.507, 5.79, 3.282], [2.416, 4.294, 2.115], [4.758, 0.937, 10.156], [2.525, 3.163, 10.428], [7.052, 3.802, 1.324], [9.179, 1.251, 8.431], [9.643, 9.164, 4.561], [6.973, 0.027, 4.373], [0.868, 7.869, 10.541], [8.453, 7.333, 8.399], [8.598, 4.214, 7.429], [10.188, 3.916, 5.02], [6.87, 3.073, 9.458], [10.174, 3.744, 2.148], [0.881, 7.764, 5.94]], "Sn": [[4.559, 7.306, 8.449], [5.757, 2.456, 0.31], [7.178, 9.088, 8.253], [3.078, 5.148, 0.136], [2.984, 0.877, 0.473], [9.978, 7.991, 7.118], [5.435, 0.69, 5.917], [8.412, 2.506, 2.157], [5.47, 0.167, 2.944], [10.4, 5.245, 3.528], [0.966, 8.627, 4.193], [6.824, 5.216, 10.579], [10.401, 8.566, 1.263], [7.135, 8.426, 0.721], [8.973, 3.185, 9.097], [2.263, 2.657, 8.365], [0.677, 3.339, 0.596], [7.512, 6.03, 7.092], [9.254, 0.339, 10.164], [3.57, 3.031, 3.286], [1.789, 6.082, 6.573]]}}, "structure_relaxed_by_dft": {"cubic_cell_side_angstrom": 10.757, "positions_angstrom": {"Ga": [[2.885, 5.9, 3.149], [1.751, 9.058, 9.431], [8.78, 0.027, 4.287], [0.91, 3.084, 5.599], [4.083, 0.053, 8.514]], "In": [[6.51, 5.061, 3.632], [0.888, 0.762, 3.229], [8.215, 7.75, 3.912], [5.613, 3.545, 7.597], [3.458, 8.673, 1.79], [10.571, 0.219, 6.884], [8.291, 3.012, 5.695], [4.725, 7.959, 5.176], [10.319, 6.307, 9.863]], "O": [[1.31, 1.585, 1.372], [0.197, 3.173, 9.36], [6.236, 7.137, 4.07], [6.654, 2.08, 6.605], [3.389, 9.023, 8.329], [4.6, 9.964, 4.798], [0.36, 9.374, 8.152], [6.486, 4.773, 5.886], [7.657, 9.943, 10.083], [5.945, 8.182, 9.659], [8.989, 7.553, 0.21], [9.523, 0.947, 2.826], [1.81, 4.142, 6.82], [3.367, 6.629, 1.489], [6.761, 1.189, 1.632], [0.28, 6.379, 7.902], [7.512, 3.172, 3.805], [10.705, 10.234, 0.188], [5.584, 9.225, 1.827], [8.869, 6.814, 5.799], [0.994, 1.863, 6.976], [1.108, 10.449, 5.026], [2.308, 0.77, 9.221], [3.465, 10.744, 2.374], [9.43, 1.261, 5.508], [8.714, 9.594, 7.048], [4.944, 4.409, 0.096], [6.099, 7.717, 6.967], [4.2, 2.219, 1.581], [8.755, 4.914, 10.111], [2.841, 9.638, 0.082], [1.055, 9.497, 2.401], [8.457, 9.037, 2.187], [3.671, 6.737, 6.583], [0.956, 5.269, 0.262], [2.954, 7.787, 3.816], [4.383, 4.806, 3.746], [1.867, 2.408, 4.165], [9.111, 2.141, 0.249], [6.504, 6.59, 1.178], [3.075, 6.42, 9.336], [4.873, 1.795, 4.174], [3.924, 1.345, 7.141], [3.833, 3.858, 8.357], [5.781, 10.362, 7.64], [0.092, 7.154, 2.89], [6.121, 5.609, 8.606], [1.527, 5.478, 4.462], [8.502, 5.788, 3.247], [2.382, 4.277, 2.108], [4.757, 0.928, 10.139], [2.517, 3.158, 10.402], [7.028, 3.806, 1.329], [9.164, 1.24, 8.412], [9.644, 9.142, 4.566], [6.949, 0.029, 4.383], [0.871, 7.83, 10.545], [8.448, 7.313, 8.381], [8.578, 4.216, 7.422], [10.145, 3.938, 5.023], [6.85, 3.048, 9.432], [10.156, 3.723, 2.149], [0.896, 7.734, 5.928]], "Sn": [[4.568, 7.273, 8.418], [5.741, 2.456, 0.307], [7.172, 9.074, 8.236], [3.056, 5.145, 0.11], [2.973, 0.867, 0.468], [9.972, 7.966, 7.096], [5.412, 0.697, 5.906], [8.387, 2.5, 2.16], [5.451, 0.179, 2.943], [10.392, 5.234, 3.509], [0.99, 8.618, 4.193], [6.802, 5.225, 10.573], [10.382, 8.545, 1.271], [7.113, 8.425, 0.729], [8.945, 3.177, 9.082], [2.265, 2.653, 8.339], [0.674, 3.326, 0.594], [7.498, 6.016, 7.068], [9.24, 0.339, 10.149], [3.546, 3.029, 3.277], [1.8, 6.054, 6.566]]}}, "run_times": ["r²SCAN response to a field in our DFT code, 4 runs (98 atoms): 25 to 28 s each on one H100."]}